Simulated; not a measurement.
{"formula": "LiGeSbF6", "space_group": "P3", "property": "orbital make-up of the electronic states", "method": {"name": "r²SCAN+rVV10, with Löwdin's projections of the states", "program": "our DFT code", "known_error": "In our tests on 61 crystals, our DFT code and VASP agreed within 0.05 eV on a centre and 1 point on a share nine times in ten, but another choice of orbitals often changes a share by 10 to 60% of itself, and typically moves a centre by 0.1 eV, or by 0.3 for an early metal's d and 0.7 for a metal's p."}, "notes": ["Our DFT code projects the states on free atoms' orbitals, made orthogonal by Löwdin's method, and our own script averages over energy, so counts and shares are approximate.", "A shell's centre is the mean energy of the middle 80% of its filled states, over all its element's atoms, and its marks are the means around their 10% and 90% points. Its count includes its share of the bonds, so a formally empty shell has one too.", "What a shell has below the lowest energy that is counted, as in the 2s bands of N, O and F, is left out, so its count can be short.", "Energies are from the valence-band top, and states are counted down to −12 eV, or −17 for Ge 4s and Sb 5s. A shell may have gaps between its marks, so its centre is a mean and needn't be a level. Weight in a distant band can pull a mark far out, and the centre too.", "The shares of the highest filled and the lowest empty state are means over any states that are degenerate with them. Those within 0.3 eV can differ, since a flatter band nearby can outweigh that state.", "The rest of the states lies in shells that aren't named, such as most elements' outer s, or in no orbital, as between the atoms. Most metals' empty p shells aren't projected on, so their neighbours' counts and shares take in part of that weight.", "These states are calculated without spin–orbit coupling, which would split Sb 5p.", "The remaining notes are on the crystal's structure and ground state.", "The gap of a halide in r²SCAN+rVV10 is typically 25 to 35% too narrow, by our tests.", "With spin–orbit coupling a gap in r²SCAN+rVV10 is usually too narrow, so it needn't be nearer the real one than the gap without."], "structure": {"cell": {"a": 5.598, "c": 4.537}, "sites": [["Li", "1a", 0, 0, 0], ["Ge", "1b", "1/3", "2/3", 0.4847], ["Sb", "1c", "2/3", "1/3", 0.0482], ["F", "3d", 0.1313, 0.3593, 0.233], ["F", "3d", 0.3536, 0.2086, 0.7788]], "relaxed_in": "r²SCAN+rVV10", "starting_structure": "a calculated one from the Alexandria database"}, "values": {"filled_shells": {"Ge 4s": {"electrons_per_atom": 1.7, "centre_eV": -3.26, "lower_mark_eV": -7.5, "upper_mark_eV": -0.1}, "Ge 4p": {"electrons_per_atom": 1.0, "centre_eV": -3.09, "lower_mark_eV": -5.3, "upper_mark_eV": -0.1}, "Sb 5s": {"electrons_per_atom": 1.6, "centre_eV": -5.8, "lower_mark_eV": -8.7, "upper_mark_eV": -1.2}, "Sb 5p": {"electrons_per_atom": 1.2, "centre_eV": -4.34, "lower_mark_eV": -5.5, "upper_mark_eV": -1.2}, "F 2p": {"electrons_per_atom": 5.6, "centre_eV": -3.87, "lower_mark_eV": -6.0, "upper_mark_eV": -2.5}}, "shares_within_0.3_eV_of_the_valence_band_top_percent": {"Ge 4s": 45, "F 2p": 35, "Ge 4p": 17, "Sb 5p": 1, "Sb 5s": 1, "the rest": 2}, "shares_within_0.3_eV_of_the_conduction_band_bottom_percent": {"Sb 5p": 58, "Ge 4p": 16, "F 2p": 12, "Ge 4s": 1, "the rest": 13}, "shares_of_the_highest_filled_state_percent": {"Ge 4s": 46, "F 2p": 36, "Ge 4p": 16, "the rest": 1}, "shares_of_the_lowest_empty_state_percent": {"Sb 5p": 52, "Ge 4p": 21, "F 2p": 12, "the rest": 15}}, "ground_state": {"method": "r²SCAN+rVV10", "program": "our DFT code", "energy_above_hull_meV_per_atom": 61, "magnetic_order": "none"}, "run_times": {"this_property": ["Our DFT code, r²SCAN+rVV10 single point with density of states (9 atoms, 150 k-points, 12×12×12 k-mesh for the density of states): 27 s on 16 vCPUs (Intel Xeon)."]}}